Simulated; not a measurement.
{"formula": "FrPtAtO6", "space_group": "P312", "property": "spin–orbit splittings at the band edges", "method": {"name": "r²SCAN with spin–orbit coupling", "program": "dft", "known_error": "In our tests on 11 semiconductors with no atom heavier than tellurium, r²SCAN's split-off energies were typically 5% under the measured ones (in Carrier and Wei, arXiv:cond-mat/0403409), while its gaps are usually too narrow, and its spin splittings have had only one test against measurement (Sakano et al., arXiv:1205.3005)."}, "notes": ["The bands, and so the gap, were made self-consistent with spin–orbit coupling, with no atom moved.", "Coordinates of k are in the reciprocal axes of the conventional cell.", "The remaining notes are on the crystal's structure and ground state.", "Nearly all the compounds of At and Fr from which the hull is built are copies of like elements' compounds, so a missing competing phase is likelier than usual.", "Spin–orbit coupling, left out unless a result names it, is strong in At. In our r²SCAN tests it raised four astatides' formation energies by 0.2 eV per At atom, lowered KAtF₄'s by as much, and narrowed the astatides' gaps by up to 0.9 eV.", "In our tests on compounds of Rh, Ir, Pd, Pt or Au with oxygen or a halogen, the gap in r²SCAN was typically 30 to 50% narrower than HSE06's, which may itself be too wide.", "With spin–orbit coupling a gap in r²SCAN is usually too narrow, so it needn't be nearer the real one than the gap without."], "structure": {"cell": {"a": 5.348, "c": 7.007}, "sites": [["Fr", "1a", 0, 0, 0], ["Pt", "1d", "1/3", "2/3", 0.5], ["At", "1f", "2/3", "1/3", 0.5], ["O", "6l", 0.0096, 0.3728, 0.6573]], "relaxed_in": "r²SCAN", "starting_structure": "a guess, made by putting other elements into another crystal's structure, with its cell estimated from like compounds, by learned potentials and a fit to DFT's volumes"}, "values": {"r²SCAN_gap_without_the_coupling_eV": 1.12, "r²SCAN_gap_with_the_coupling_eV": 1.0, "valence_top_at": "near k = (0.57, −0.16, 0.23)", "conduction_bottom_at": "near k = (0.33, 0.33, 0.18)", "valence_spin_splitting_meV": 130, "conduction_spin_splitting_meV": 260}, "ground_state": {"method": "r²SCAN", "program": "dft", "energy_above_hull_meV_per_atom": 64, "magnetic_order": "none"}, "notes_on_the_results": {"notes": ["Without the coupling, neither edge is a threefold level that lies clear of the other bands, so no split-off energy is given.", "Spins at the valence edge: the band's two branches lie 134 meV apart. The edge is a valley away from the k-points at which time reversal makes them meet, so it has no linear coefficient. Of such points the band comes nearest to the edge at M, 33 meV lower, near which its branches part by 2αk, with α of 0.32 eV Å roughly along [0 1 0] and 0.14 across it.", "Spins at the conduction edge: the band's two branches lie 259 meV apart, with their spins along [0 0 1]. The edge is a valley away from the k-points at which time reversal makes them meet, so it has no linear coefficient. Of such points the band comes nearest to the edge at Γ, 72 meV higher, near which its branches part by 2αk, with α of 0.26 eV Å across [0 0 1] and next to nothing along it."]}, "run_times": {"this_property": ["r²SCAN+SOC single point with band energies (9 atoms, 81 k-points, with a search for the band edges over many further k-points): 88 s on 16 vCPUs (Intel Xeon)."]}}